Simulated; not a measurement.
{"film": "amorphous In–Ga oxide (In:Ga = 1:5)", "defect": "one added H", "method": "Plane-wave PAW DFT in VASP 6.6.1, with the potentials In_d, Ga_d_GW, Zn, O and H, at 450 eV, in a periodic amorphous cell of about 72 metal atoms, made self-consistent at the one k-point (¼, ¼, ¼). Each run begins with a rough one in PBEsol, which in a charged cell gives a BRMIX warning, as it starts from neutral atoms. Every run is a single point at a structure that r²SCAN relaxed in our DFT code, in a cell that a learned potential had quenched. A defect's structure is a minimum from a search about one site. It needn't be the lowest there, nor its charge the stable one. The cell has one defect for about 100 O, and a uniform background cancels any charge. Its O are matched to the perfect film's by the least movement, which also names any vacant site, and a distance from the defect is from the nearest of that site and its H. r²SCAN and LAK are meta-GGAs, and HSE06 is a screened hybrid. A shift is a core electron's binding energy, as XPS sees it, less its element's mean in the perfect cell. An initial-state shift has no hole, and is that of the depth of r²SCAN's 1s level, for the metals too. A shift with the hole comes from the cost in total energy of taking an electron from one atom's O 1s, In 3d, Ga 2p or Zn 2p shell and out of the cell, while the valence electrons relax, without spin, and the atoms and the other core electrons are held. That cost less the 1s level's depth is set against its mean over eight O, or two atoms of that metal, drawn at random from the perfect cell, and the difference is added to the initial-state shift. A defect's cell is aligned with the perfect one on the levels of the half of the atoms that lie furthest from the defect. The atoms described are any hydroxyl's O, the nearest metal to any H on metal and, where electrons are trapped, the nearby metal or pair of metals whose spheres gain most s electrons in r²SCAN. Beside an H, those must also match the metals that hold the electrons in our DFT code. If that leaves no O or no metal, the most changed one is added, which is that within 4 Å whose 1s level the defect moves most, up or down. In, Ga and Zn count as bonded to O within 2.65, 2.35 and 2.5 Å, and to H within 2.45, 2.2 and 2.25, and H to O within 1.3.", "film's_making": "The film is modelled by 8 cubic, periodic and stoichiometric cells of 180 atoms, with no surface and no hydrogen of their own. A learned potential cooled each from a melt, at 10 K/ps from 1,900 to 700 K, at no pressure. r²SCAN relaxed the cells to zero pressure, though a cube keeps a shear stress of about 1 GPa, and aged them: it put a vacancy (neutral, and +2) or a proton at each O, or a hydride beside each metal atom, relaxed, undid that and relaxed again, and kept any form that was over 0.04 eV lower with no O–O or metal–metal bond. A wider search can still find lower ones. A sputtered or ALD film isn't made so, and its structure may differ.", "known_errors": "An initial-state shift can have the wrong sign beside a defect: in our first 450 or so defects, r²SCAN's hole added 0.4 to 1.0 eV at a hydroxyl, and took 0.3 to 1.0 eV from a metal with trapped electrons, 0.2 ± 0.1 from a hydride's metal and 0.1 ± 0.2 from an O beside a vacancy. Beside a charged defect that was alone, with no free carriers, the shifts would be roughly 0.2 eV higher for each positive charge and lower for each negative one, which can be 100% of them, and that isn't added. The few drawn atoms leave the zero of the shifts with a hole unsure by about 0.04 eV, or 8% of a shift of 0.5 eV. In five defects' cells, a cutoff of 600 eV or four k-points moved r²SCAN's shifts by at most 0.01 eV, or 2% of their mean size. Between gases, such shifts were within about 5% of those of PySCF with all electrons, though each metal had only two or three gases. No larger cell was tried, and no second code has repeated a film.", "lab_check": "Against hydroxyls' measured O 1s shifts in eight crystalline hydroxides and oxyhydroxides, r²SCAN's were 14% (0.16 eV) off on average, mostly too small, which passes our bar of 25%. LAK's and HSE06's were 12% off. In amorphous InGaZnO₄, ZnGa₂O₄ and ZnAl₂O₄, seven separations of O 1s from a metal's line, less the same in that metal's own oxide, were 92% (0.23 eV) off in r²SCAN, which misses that bar, though the sources themselves scatter by 0.1 to 0.3 eV. The shifts of metal–metal bonds in GaSe and InSe had the right sign and were 33% too small, but are too few for a test. No shift at a vacancy or a hydride was checked.", "series": "XPS shifts: added H atoms in amorphous In–Ga oxide (In:Ga = 1:5)", "cell": {"name": "cell 4, site 106", "atoms_with_no_defect": "In12 Ga60 O108", "side_Å": 13.06, "film's_density_g/cm³": 5.5}, "charge": "−1", "hydrogen_is": "H on metal", "atoms_within_4_Å_of_the_defect_or_described_below,_by_their_numbers_in_this_cell,_xyz_in_Å": "H 180: 0.00 0.00 0.00; Ga 34: 1.51 0.77 0.21; Ga 19: 0.14 -1.28 1.21; O 123: 0.25 2.02 1.07; O 86: 0.12 -2.42 -0.25; O 82: 1.68 -0.39 1.74; O 106: 2.11 -0.46 -1.20; O 145: -1.80 -1.31 1.30; O 169: -2.30 1.18 -0.35; Ga 63: -1.00 2.51 -0.16; O 121: 0.08 2.66 -1.63; Ga 26: -3.02 0.08 0.96; Ga 62: 1.79 -2.41 -1.22; In 8: -1.88 -2.56 -0.87; O 88: -2.20 -1.14 -2.37; O 158: 2.90 1.90 -0.21; Ga 45: -2.81 0.56 -2.01; O 116: 0.13 0.25 -3.55; O 159: -0.05 -2.15 2.90; Ga 22: 1.92 -0.24 -3.23; Ga 17: 0.27 2.77 2.76", "about_this_form": ["This form came from a search for H on metal, which usually isn't the lowest at this charge: in r²SCAN a hydroxyl beside a metal–metal bond is often lower."], "atoms": [{"line": "O 1s of atom 82", "is": "the most changed O within 4 Å", "neighbours_(and_how_many_O_each_metal_has)": "Ga at 1.83 Å (4 O), Ga at 1.86 Å (4 O), Ga at 1.93 Å (4 O)", "from_the_defect_Å": 2.45, "in_the_perfect_film": "Ga at 1.83 Å (4 O), Ga at 1.87 Å (4 O), Ga at 1.89 Å (4 O)", "moved_from_there_Å": 0.06, "initial-state_shift_in_r²SCAN_eV": 0.05, "of_which_the_change_from_the_perfect_film_eV": -0.74, "shift_with_the_hole_eV": {"r²SCAN": 0.15, "LAK": 0.15, "HSE06": 0.13}}, {"line": "Ga 2p of atom 34", "is": "the nearest metal to an H on metal", "neighbours": "O at 1.84, 1.93, 1.96 and 1.98 Å; H at 1.71 Å; nearest metal Ga at 2.66 Å", "from_the_defect_Å": 1.71, "in_the_perfect_film": "O at 1.79, 1.86, 1.89 and 1.91 Å; nearest metal Ga at 2.93 Å", "moved_from_there_Å": 0.3, "initial-state_shift_in_r²SCAN_eV": -0.14, "of_which_the_change_from_the_perfect_film_eV": -0.33, "shift_with_the_hole_eV": {"r²SCAN": -0.32, "LAK": -0.3, "HSE06": -0.34}}], "other_atoms_within_4_Å": {"columns": "the atom (and its neighbours), its distance from the defect in Å, its initial-state shift in r²SCAN, and the change in that from the perfect film, in eV", "rows": ["Ga 19 (4 O and 1 H, was 4 O) 1.76 0.03 -0.40", "O 123 (Ga3) 2.30 -0.11 -0.66", "O 86 (InGa2) 2.44 -0.21 -0.53", "O 106 (Ga4) 2.47 -0.28 -0.30", "O 145 (InGa3, was Ga3) 2.57 0.68 0.10", "O 169 (Ga3) 2.61 0.81 -0.05", "Ga 63 (4 O) 2.71 0.07 -0.11", "O 121 (Ga3) 3.12 -0.15 0.07", "Ga 26 (4 O) 3.17 0.03 -0.16", "Ga 62 (5 O) 3.24 -0.52 -0.21", "In 8 (5 O) 3.29 0.54 -0.13", "O 88 (InGa2) 3.43 0.72 0.04", "O 158 (InGa2, was InGa) 3.47 -0.44 0.00", "Ga 45 (4 O) 3.50 0.23 0.04", "O 116 (Ga3) 3.56 -0.04 0.03", "O 159 (Ga3) 3.61 0.24 -0.18", "Ga 22 (5 O) 3.76 -0.14 -0.09", "Ga 17 (4 O) 3.92 -0.33 -0.10"]}, "initial-state_shifts_in_r²SCAN_of_the_cell's_108_O": {"mean_change_from_the_perfect_film_of_the_11_within_4_Å_eV": -0.2, "greatest_eV": {"here": 0.86, "at_the_same_sites_in_the_perfect_film": 1.01}, "number_over_+0.8_eV": {"here": 3, "at_the_same_sites_in_the_perfect_film": 3}}, "rough_addition_to_the_shifts_beside_the_defect_if_it_were_alone,_with_no_background_or_free_carriers,_as_a_point_charge_in_the_film's_calculated_static_permittivity_eV": -0.22, "mean_seconds_for_one_hole_on_16_vCPUs,_with_the_last_two_starting_from_r²SCAN's_orbitals": {"the start in PBEsol": 336, "r²SCAN": 504, "LAK": 609, "HSE06": 3392}, "run_times": ["r²SCAN ground state, with core levels and field gradients, in VASP, 2 runs (180 to 181 atoms): 686 to 709 s each on 16 vCPUs (AMD EPYC, Intel Xeon).", "single points with a core hole in r²SCAN, then LAK, then HSE06, in VASP, 2 runs (181 atoms): 4,030 to 5,657 s each on 16 vCPUs (AMD EPYC).", "LAK ground state, with core levels and field gradients, in VASP (181 atoms): 778 s on 16 vCPUs (Intel Xeon).", "HSE06 ground state, with core levels and field gradients, in VASP (181 atoms): 2,848 s on 16 vCPUs (AMD EPYC)."]}